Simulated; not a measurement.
{"formula": "La2Bi2O7", "space_group": "P2_1", "property": "Bader charges", "method": {"name": "r²SCAN, with Bader's analysis of the density", "program": "our DFT code", "known_error": "In our tests on over 100 crystals, our DFT code's and VASP's mean charges of an element differed by 0.01 e in the median, and by about 0.3 e at most, in perchlorates, where our DFT code's match a calculation with all the electrons."}, "notes": ["Sites are numbered by element in the order of the structure's list, and are given only where an element's atoms differ by 0.05 e or more.", "A Bader charge is not an oxidation state: in a salt it's usually smaller, and in an alloy it also counts how the atoms share the space.", "Our own script averages the atoms' charges, and gives any maximum of the density on a bond between two like atoms of a non-metal or metalloid to those atoms.", "The values leave out spin–orbit coupling."], "caution": "The crystal's structure or ground state is in some doubt; see the notes after the results.", "values": {"mean_charges_e": {"La": 2.19, "Bi": 2.22, "O": -1.26}, "charges_of_unlike_sites_e": {"La1": 2.21, "La2": 2.16, "La3": 2.17, "La4": 2.24, "Bi1": 1.93, "Bi2": 2.52, "Bi3": 2.56, "Bi4": 1.87, "O1": -1.23, "O2": -1.26, "O3": -1.32, "O4": -1.27, "O5": -1.23, "O6": -1.24, "O7": -1.3, "O8": -1.29, "O9": -1.24, "O10": -1.23, "O11": -1.24, "O12": -1.26, "O13": -1.31, "O14": -1.24}, "mean_basin_volumes_Å3": {"La": 18.8, "Bi": 16.3, "O": 14.6}}, "structure": {"cell": {"a": 8.187, "b": 6.012, "c": 14.307, "beta": 101.31}, "sites": [["La", "2a", 0.1388, 0, 0.0655], ["La", "2a", 0.2666, 0.4457, 0.4363], ["La", "2a", 0.2747, 0.942, 0.6107], ["La", "2a", 0.3407, 0.4552, 0.8885], ["Bi", "2a", 0.0222, 0.4384, 0.6202], ["Bi", "2a", 0.0663, 0.9346, 0.8162], ["Bi", "2a", 0.4276, 0.4577, 0.1753], ["Bi", "2a", 0.4497, 0.9637, 0.344], ["O", "2a", -0.0118, 0.0496, 0.6799], ["O", "2a", 0.0672, 0.213, 0.9081], ["O", "2a", 0.0751, 0.6885, 0.5176], ["O", "2a", 0.1393, 0.7339, 0.9403], ["O", "2a", 0.1075, 0.6277, 0.7564], ["O", "2a", 0.1817, 0.3302, 0.1694], ["O", "2a", 0.2281, 0.0544, 0.4305], ["O", "2a", 0.3063, 0.3314, 0.6025], ["O", "2a", 0.3127, 0.0778, 0.8085], ["O", "2a", 0.3797, 0.7828, 0.13], ["O", "2a", 0.4154, 0.2758, 0.0492], ["O", "2a", 0.4278, 0.5491, 0.3165], ["O", "2a", 0.4546, 0.7053, 0.5422], ["O", "2a", 0.4444, 0.6759, 0.7569]], "relaxed_in": "r²SCAN", "starting_structure": "a calculated one from the Materials Project"}, "ground_state": {"method": "r²SCAN", "program": "our DFT code", "energy_above_hull_meV_per_atom": 61, "magnetic_order": "none"}, "notes_on_the_results": {"notes": ["The remaining notes are on the crystal's structure and ground state.", "The crystal's relaxation moved far from the starting structure.", "The ground state's band edges weren't searched for again with spin–orbit coupling, so its gap with that may be too wide.", "At its size, the gap in r²SCAN is typically 20 to 40% too narrow, by our tests, and can be under half the real one."]}, "run_times": {"this_property": ["Our DFT code, r²SCAN single point with Bader charges (44 atoms, 60 k-points): 67 s on 16 vCPUs (AMD EPYC)."]}}